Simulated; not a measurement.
{"formula": "InRuSbO6", "space_group": "P4_2nm", "property": "Mössbauer parameters", "of": {"nucleus": "99Ru"}, "method": {"name": "r²SCAN", "program": "dft", "known_error": "In our tests its isomer shifts missed 11 measured ones by 0.06 mm/s on average, of a range of 1.9."}, "notes": ["The parameters are for atoms at rest. Velocities are for the γ ray of 89.4 keV. The coupling is eQVzz, for the excited level's tabulated quadrupole moment Q of +231 mb (Stone, IAEA, INDC(NDS)-0833, 2021).", "The hyperfine field rests on the calculated magnetic order, leaves out its orbital and dipolar parts, which can be as large, and isn't given as a value. In our tests on two oxides, with parallel spins, it was 0.9 and 2.9 times the measured one.", "The isomer shift is against Ru metal, from the density at the nucleus by a straight line that is fitted to the measured shifts of 11 sites. Four of those are complex ions, which we calculated in salts of our own choice. We haven't compared this nucleus's calculated couplings with measured ones.", "Spin–orbit coupling is left out, which can move the gradients at and beside In and Sb. In our tests it moved some heavy elements' by next to nothing, and Bi's in Bi₂Se₃ by over half.", "The gradients are those of the magnetic state, whose order, uneven filling of the orbitals or slight distortion can give a site a gradient or an asymmetry that the structure's symmetry forbids.", "The gradient at Ru depends on how its open d shell is filled, which spin–orbit coupling, left out here, can change. In our tests on four salts of Fe with nearly degenerate d orbitals, the splittings were mostly 1.6 to 3 times too large.", "The remaining notes are on the crystal's structure and ground state.", "The magnetic orders were compared without spin–orbit coupling, which is strong on Ru, and can change which is lowest.", "r²SCAN can choose the wrong magnetic order, or give one to a crystal that really has none."], "caution": "The crystal's structure or ground state is in some doubt; see the notes after the results.", "structure": {"cell": {"a": 4.69, "c": 9.576}, "sites": [["In", "2a", 0, 0, 0], ["Ru", "2a", 0, 0, 0.3346], ["Sb", "2a", 0, 0, 0.6672], ["O", "4c", 0.1827, 0.1827, 0.499], ["O", "4c", 0.1999, 0.1999, 0.1738], ["O", "4c", 0.2029, 0.2029, 0.8236]], "relaxed_in": "r²SCAN", "starting_structure": "a calculated one from the Alexandria database"}, "values": {"sites": {"Ru": {"isomer_shift_mm_per_s": -0.27, "quadrupole_coupling_mm_per_s": 1.39, "Vzz_1e21_V_per_m2": 18.0, "asymmetry": 0.14, "Vzz_axis": "at right angles to c (towards a neighbouring O)", "contact_hyperfine_field_T": null}}}, "ground_state": {"method": "r²SCAN", "program": "dft", "energy_above_hull_meV_per_atom": 45, "magnetic_order": "antiferromagnetic"}, "notes_on_the_results": {"notes": ["At Ru the calculation gives a contact hyperfine field of size 38.3 T.", "By Löwdin's projections, Ru's d orbitals hold 6.13 electrons, and dxy + dx²−y² − (dxz + dyz)/2 − dz² is +0.60, with z along the axis of Vzz. These counts move charge from anions to cations, so they compare only between sites with like neighbours, and to about 0.03 electron. A positive imbalance makes Vzz more positive, but uneven p orbitals, which aren't counted, often outweigh it.", "The remaining notes are on the crystal's structure and ground state.", "Without a U, the gap in r²SCAN of a compound with moments on an open d shell can be several times too narrow."]}, "run_times": {"this_property": ["r²SCAN single point with electric field gradients (36 atoms, 100 k-points, spin-polarised): 30 s on 16 vCPUs (AMD EPYC).", "r²SCAN single point (36 atoms, 100 k-points, spin-polarised): 35 s on 16 vCPUs (AMD EPYC).", "Together these used 17 vCPU-minutes."]}}